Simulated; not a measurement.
{"formula": "C7H16F3NO3S", "space_group": "P-1", "property": "electric field gradients and quadrupole couplings", "method": {"name": "r²SCAN+rVV10", "program": "dft", "known_error": "In our tests on 74 crystals, 83 quadrupole couplings of various elements lay typically 10% from the measured ones, and within 25% four times in five, though small ones can be far off."}, "notes": ["The gradients are for atoms at rest. Vzz is the tensor's principal value of largest size. A coupling is the size of eQVzz/h, for the isotope's tabulated quadrupole moment Q (Stone, IAEA, INDC(NDS)-0833, 2021). A site's number counts its element's sites in the structure's order.", "Our tests had no ²H, and no ¹⁴N in a molecule. Where water or a CH₃, NH₃ or NH₄ group turns, a measured coupling is an average, and can be far smaller.", "The remaining notes are on the crystal's structure and ground state.", "In a crystal of molecules, the gap in r²SCAN+rVV10 was typically 35 to 45% narrower than by G₀W₀ in our tests."], "caution": "Some of these results are doubtful; see the notes after them.", "structure": {"cell": {"a": 7.663, "b": 8.558, "c": 8.741, "alpha": 89.52, "beta": 93.59, "gamma": 90.39}, "sites": [["C", "2i", 0.1142, 0.2513, 0.2335], ["C", "2i", 0.218, 0.3997, 0.7462], ["C", "2i", 0.2189, 0.7899, 0.3855], ["C", "2i", 0.2534, 0.7483, 0.1029], ["C", "2i", 0.2842, 0.1212, 0.8306], ["C", "2i", 0.3377, 0.8066, 0.2534], ["C", "2i", 0.355, 0.2855, 0.8111], ["H", "2i", 0.1111, 0.4053, 0.8225], ["H", "2i", 0.1013, 0.8591, 0.3617], ["H", "2i", 0.1315, 0.8113, 0.0787], ["H", "2i", 0.1755, 0.1242, 0.905], ["H", "2i", 0.1644, 0.3626, 0.6334], ["H", "2i", 0.1803, 0.6679, 0.4008], ["H", "2i", 0.2366, 0.0734, 0.7199], ["H", "2i", 0.222, 0.6238, 0.1103], ["H", "2i", 0.2729, 0.517, 0.7351], ["H", "2i", 0.2835, 0.8324, 0.4921], ["H", "2i", 0.335, 0.7679, 0.0067], ["H", "2i", 0.3821, 0.0421, 0.8828], ["H", "2i", 0.379, 0.928, 0.2426], ["H", "2i", 0.4125, 0.328, 0.9203], ["H", "2i", 0.4465, 0.2387, 0.5996], ["H", "2i", 0.4644, 0.6019, 0.3202], ["O", "2i", 0.3507, 0.1428, 0.4311], ["O", "2i", 0.367, 0.4176, 0.3609], ["O", "2i", 0.4407, 0.2173, 0.1761], ["N", "2i", 0.499, 0.2842, 0.7019], ["S", "2i", 0.345, 0.2577, 0.3071], ["F", "2i", 0.0073, 0.2886, 0.3422], ["F", "2i", 0.0702, 0.1082, 0.1824], ["F", "2i", 0.0873, 0.3524, 0.1162]], "relaxed_in": "r²SCAN+rVV10", "starting_structure": "a measured one from the Crystallography Open Database"}, "values": {"sites": {"C1": {"Vzz_1e21_V_per_m2": -4.03, "asymmetry": 0.04}, "C2": {"Vzz_1e21_V_per_m2": 0.81, "asymmetry": 0.03}, "C3": {"Vzz_1e21_V_per_m2": 0.87, "asymmetry": 0.14}, "C4": {"Vzz_1e21_V_per_m2": 0.78, "asymmetry": 0.52}, "C5": {"Vzz_1e21_V_per_m2": 0.82, "asymmetry": 0.26}, "C6": {"Vzz_1e21_V_per_m2": 3.84, "asymmetry": 0.25}, "C7": {"Vzz_1e21_V_per_m2": 3.75, "asymmetry": 0.22}, "H1": {"Vzz_1e21_V_per_m2": 2.83, "asymmetry": 0.03, "isotope": "2H", "quadrupole_coupling_size_MHz": 0.196, "highest_NQR_line_MHz": 0.148}, "H2": {"Vzz_1e21_V_per_m2": 2.84, "asymmetry": 0.03, "isotope": "2H", "quadrupole_coupling_size_MHz": 0.196, "highest_NQR_line_MHz": 0.149}, "H3": {"Vzz_1e21_V_per_m2": 2.85, "asymmetry": 0.03, "isotope": "2H", "quadrupole_coupling_size_MHz": 0.197, "highest_NQR_line_MHz": 0.149}, "H4": {"Vzz_1e21_V_per_m2": 2.86, "asymmetry": 0.03, "isotope": "2H", "quadrupole_coupling_size_MHz": 0.198, "highest_NQR_line_MHz": 0.15}, "H5": {"Vzz_1e21_V_per_m2": 2.76, "asymmetry": 0.04, "isotope": "2H", "quadrupole_coupling_size_MHz": 0.191, "highest_NQR_line_MHz": 0.145}, "H6": {"Vzz_1e21_V_per_m2": 2.75, "asymmetry": 0.03, "isotope": "2H", "quadrupole_coupling_size_MHz": 0.19, "highest_NQR_line_MHz": 0.144}, "H7": {"Vzz_1e21_V_per_m2": 2.75, "asymmetry": 0.03, "isotope": "2H", "quadrupole_coupling_size_MHz": 0.19, "highest_NQR_line_MHz": 0.144}, "H8": {"Vzz_1e21_V_per_m2": 2.77, "asymmetry": 0.03, "isotope": "2H", "quadrupole_coupling_size_MHz": 0.191, "highest_NQR_line_MHz": 0.145}, "H9": {"Vzz_1e21_V_per_m2": 2.76, "asymmetry": 0.04, "isotope": "2H", "quadrupole_coupling_size_MHz": 0.191, "highest_NQR_line_MHz": 0.145}, "H10": {"Vzz_1e21_V_per_m2": 2.78, "asymmetry": 0.04, "isotope": "2H", "quadrupole_coupling_size_MHz": 0.192, "highest_NQR_line_MHz": 0.146}, "H11": {"Vzz_1e21_V_per_m2": 2.73, "asymmetry": 0.03, "isotope": "2H", "quadrupole_coupling_size_MHz": 0.188, "highest_NQR_line_MHz": 0.143}, "H12": {"Vzz_1e21_V_per_m2": 2.79, "asymmetry": 0.04, "isotope": "2H", "quadrupole_coupling_size_MHz": 0.193, "highest_NQR_line_MHz": 0.147}, "H13": {"Vzz_1e21_V_per_m2": 2.64, "asymmetry": 0.07, "isotope": "2H", "quadrupole_coupling_size_MHz": 0.183, "highest_NQR_line_MHz": 0.14}, "H14": {"Vzz_1e21_V_per_m2": 2.65, "asymmetry": 0.06, "isotope": "2H", "quadrupole_coupling_size_MHz": 0.183, "highest_NQR_line_MHz": 0.14}, "H15": {"Vzz_1e21_V_per_m2": 2.58, "asymmetry": 0.04, "isotope": "2H", "quadrupole_coupling_size_MHz": 0.179, "highest_NQR_line_MHz": 0.136}, "H16": {"Vzz_1e21_V_per_m2": 2.64, "asymmetry": 0.05, "isotope": "2H", "quadrupole_coupling_size_MHz": 0.182, "highest_NQR_line_MHz": 0.139}, "O1": {"Vzz_1e21_V_per_m2": 11.7, "asymmetry": 0.31, "isotope": "17O", "quadrupole_coupling_size_MHz": 7.25, "highest_NQR_line_MHz": 2.13}, "O2": {"Vzz_1e21_V_per_m2": 12.0, "asymmetry": 0.28, "isotope": "17O", "quadrupole_coupling_size_MHz": 7.44, "highest_NQR_line_MHz": 2.2}, "O3": {"Vzz_1e21_V_per_m2": 11.5, "asymmetry": 0.28, "isotope": "17O", "quadrupole_coupling_size_MHz": 7.09, "highest_NQR_line_MHz": 2.09}, "N": {"Vzz_1e21_V_per_m2": 1.95, "asymmetry": 0.83, "Vzz_axis": "at 89° to the line to its nearest atom, an H", "isotope": "14N", "quadrupole_coupling_size_MHz": 0.965, "highest_NQR_line_MHz": 0.923}, "S": {"Vzz_1e21_V_per_m2": 2.55, "asymmetry": 0.53, "isotope": "33S", "quadrupole_coupling_size_MHz": 4.28, "highest_NQR_line_MHz": 2.24}, "F1": {"Vzz_1e21_V_per_m2": 27.3, "asymmetry": 0.0}, "F2": {"Vzz_1e21_V_per_m2": 27.2, "asymmetry": 0.01}, "F3": {"Vzz_1e21_V_per_m2": 27.2, "asymmetry": 0.01}}}, "ground_state": {"method": "r²SCAN+rVV10", "program": "dft", "energy_above_hull_meV_per_atom": 180, "magnetic_order": "none"}, "notes_on_the_results": {"notes": ["By Löwdin's projections, N's p orbital along the axis of Vzz holds 1.23 electrons, and the two across it 1.37 each on average. These counts move charge from anions to cations, so they compare only between sites with like neighbours, and to about 0.03 electron. In our tests an imbalance of under 0.2 electron followed the gradient poorly.", "Where the asymmetry is near 1, Vzz's sign and axis say little.", "The remaining notes are on the crystal's structure and ground state.", "Its volume ends 8% smaller than in the measured structure from which it began. The calculation leaves out thermal and zero-point expansion."]}, "run_times": {"this_property": ["r²SCAN+rVV10 single point with electric field gradients (62 atoms, 72 k-points): 28 s on 16 vCPUs (Intel Xeon).", "r²SCAN+rVV10 single point (62 atoms, 72 k-points): 50 s on 16 vCPUs (Intel Xeon).", "Together these used 21 vCPU-minutes."]}}